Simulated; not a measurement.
{"formula": "BaSi2", "space_group": "P4_332", "property": "lattice thermal conductivity", "of": {"temperature_K": 600}, "method": {"name": "the phonons' Boltzmann equation with three-phonon, four-phonon and isotope scattering, and wave-like tunnelling between branches, on forces from r²SCAN", "program": "The DFT code, phono3py 4.13 and FourPhonon 1.3, with our own scripts for the force constants", "known_error": "In our tests near 300 K, some in PBEsol, crystals that were too anharmonic for this method or had imaginary modes came out at 0.3 to 4 times the measured value."}, "notes": ["Wavevectors q are in the reciprocal axes of the conventional cell.", "The remaining notes are on the crystal's structure and ground state.", "A real form can lie above another if it is made at high pressure or temperature. DFT can also misrank two forms, as r²SCAN puts rutile above anatase, and hcp Co above bcc."], "caution": "Some of these results are doubtful; see the notes after them.", "values": {"conductivity_W_per_m_K": null}, "structure": {"cell": {"a": 6.74}, "sites": [["Ba", "4a", 0.125, 0.125, 0.125], ["Si", "8c", 0.4178, 0.4178, 0.4178]], "relaxed_in": "r²SCAN", "starting_structure": "a calculated one from the Materials Project"}, "ground_state": {"method": "r²SCAN", "program": "dft", "energy_above_hull_meV_per_atom": 21, "magnetic_order": "none"}, "notes_on_the_results": {"notes": ["The conductivity isn't settled, since in displacements as large as thermal motion's at 600 K the cubic forces are 30.9% of the harmonic ones, and we trust force constants of the lattice at rest only up to 30%. Its phonons' widths are on average 3.6% of their frequencies. The fitted force constants give no imaginary phonon.", "The solution itself came to 1.86 W/(m K), as a mean over directions. That and the figures below may be far off, and count as no values. In our tests, crystals that were too anharmonic mostly came out at 0.4 to 0.9 times their measured conductivities, but CuI at 4 times. The force constants were fitted to the forces in 62 randomly displaced supercells, without the long-range forces of Born charges, for which the crystal's gap in r²SCAN is too narrow.", "The heat capacity is 1.59 MJ/(m³ K). In displacements as large as classical thermal motion's, the cubic forces are 31% of the harmonic ones. The strongest bonds set that figure, which says little of a loosely held atom. Over all the modes, most of which carry little heat, the phonons' widths are on average 3.6% of their frequencies. Four-phonon collisions make 10% of the scattering of those that carry the heat.", "Half of the heat is carried by phonons below 45 cm⁻¹, and nine tenths below 185, in a spectrum that reaches 358 and whose widest gap runs from 102 to 125. Half is carried by free paths of over 24 nm, in modes that hold 0.79% of the heat capacity. Half is carried by phonons that are faster than 2.5 km/s, and half by those that live longer than 9.3 ps. These medians follow whichever modes still carry the heat, so more scattering can raise them.", "By frequency, in steps of 25 cm⁻¹ from zero, the shares of the heat are 14, 47, 17, 4, 0, 2, 3, 7 and 2%, with 4% above 225. By branch, counted from the lowest at each wavevector, the first 6 carry 27, 20, 26, 4, 0 and 1%, and the other 30 together 21%.", "These are the 8 modes with the largest shares of the heat on this mesh of 729 wavevectors, each with its number of equivalent wavevectors, its frequency, speed and lifetime, and their joint share: branch 3 at q = (1/9, 0, 0), ×6, 26 cm⁻¹, 4.5 km/s, 48 ps, 11.6%; branch 3 at q = (1/9, 1/9, 0), ×12, 39 cm⁻¹, 4.5 km/s, 14 ps, 6.0%; branch 1 at q = (1/9, 0, 0), ×6, 18 cm⁻¹, 3.1 km/s, 33 ps, 3.9%; branch 1 at q = (1/9, 1/9, 0), ×12, 19 cm⁻¹, 2.4 km/s, 30 ps, 3.6%; branch 3 at q = (2/9, 1/9, 0), ×24, 56 cm⁻¹, 3.6 km/s, 8.5 ps, 3.6%; branch 2 at q = (1/9, 0, 0), ×6, 18 cm⁻¹, 3.2 km/s, 28 ps, 3.5%; branch 2 at q = (1/9, 1/9, 0), ×12, 25 cm⁻¹, 2.9 km/s, 19 ps, 3.4%; branch 1 at q = (2/9, 1/9, 0), ×24, 32 cm⁻¹, 2.6 km/s, 14 ps, 3.1%. The modes nearest Γ also stand for the longer waves that the mesh misses, so their shares, and those of the lowest frequencies, depend on the mesh.", "It would be 11% higher without four-phonon scattering, the same with one isotope of each element, and the same by relaxation times. Tunnelling between modes gives 10% of it, or 0.19 W/(m K), which is left out of the shares of the heat above. Our own correction for the longest sound waves, which phono3py's mesh samples poorly, gives 13% of the conductivity. In grains of 100 nm, whose walls scatter every phonon, it is 1.38 W/(m K), or 74% as much. That includes 0.19 W/(m K) of tunnelling, which was calculated again with the walls' scattering added to the modes' widths. Of the heat in those grains, tunnelling aside, half is carried below 51 cm⁻¹ and nine tenths below 196, and the lowest three branches carry 64%. Tunnelling isn't calculated again for the mean values without four-phonon scattering and with one isotope of each element, but is held at 0.19 W/(m K).", "By the fitted force constants, the lowest optical mode at Γ is 58 cm⁻¹, with 99% of its kinetic energy on Ba; and the lowest mode of the waves that double the cell, at X, is 59 cm⁻¹, moving the atoms mostly across the wavevector, with 93% of its kinetic energy on Ba. A mode can be low because its atoms are heavy, so these shares needn't show which atom is held most loosely.", "A separate calculation of its harmonic spectrum, by frozen waves, found no imaginary mode at its own wavevectors.", "The remaining notes are on the crystal's structure and ground state.", "The crystal lies 21 meV per atom above another structure of this formula, one from the Materials Project in space group Pnma.", "In r²SCAN, a gap as narrow as this crystal's is often half the real one, or less."]}, "run_times": {"this_property": ["Drawing of randomly displaced supercells: 1 s on 4 vCPUs (Intel Xeon).", "r²SCAN single point, 66 runs: from 14 s (36 atoms, 24 k-points) to 69 s (60 atoms, 36 k-points) on 16 vCPUs, summing to 27 min.", "phono3py and FourPhonon, phonon Boltzmann transport with three-phonon scattering and randomly sampled four-phonon processes, after a fit of force constants to given forces (12 atoms, 729 three-phonon q-points): 66 s on 16 vCPUs (Intel Xeon).", "Together these used 7.6 vCPU-hours."]}}